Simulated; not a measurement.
{"formula": "Rb3VO(CO3)(O2)2", "space_group": "Cm", "property": "Seebeck coefficient against doping and temperature", "of": {"carriers": "electrons"}, "method": {"name": "Boltzmann equation at a constant relaxation time, on HSE06's bands with spin–orbit coupling, as our own script fitted them to its levels and r²SCAN's", "program": "The DFT code and BoltzTraP2 26.3.1", "known_error": "In our only tests with gaps over 1 eV in r²SCAN, on three oxides and TiCoSb, whose gaps reach 2.2 eV, it fell short of all 14 measured coefficients, typically by a third."}, "notes": ["BoltzTraP2 interpolated the bands from 55 k-points that symmetry leaves distinct, and misses further points near the edges by about 1 meV.", "Each mass is that of one parabolic band with as many electrons and the same conductivity or Seebeck coefficient.", "The values without an axis are for grains of all orientations side by side. In so low a symmetry the axes are the conductivity's principal ones, which are found anew at each doping and temperature.", "While one sign of carrier conducts, the coefficient depends on how the relaxation time changes with energy, and not on its length. The second set of values has scattering in proportion to the density of states, which in doped crystals missed measurements by more, nearly always falling short, and sometimes had the wrong sign.", "The highest power factor is sought among the dopings of 10¹⁷ to 10²¹ per cm³ that give the coefficient the carriers' own sign, and leave the Fermi level within 0.5 eV of the gap.", "Doping only moves the Fermi level in the static crystal's bands, which is crude at 10²¹ per cm³. Phonon drag and polarons are left out, and whether the crystal can be so doped or so heated isn't calculated.", "The remaining notes are on the crystal's structure and ground state.", "In a chromate or an alkali metal's vanadate, the gap in r²SCAN can be too wide, as four were by 15 to 23% in our tests."], "caution": "Some of these results are doubtful; see the notes after them.", "structure": {"cell": {"a": 9.122, "b": 9.632, "c": 5.845, "beta": 122.93}, "sites": [["Rb", "2a", 0, 0, 0], ["Rb", "4b", 0.0328, 0.282, 0.5473], ["V", "2a", 0.4025, 0, 0.9114], ["C", "2a", 0.7346, 0, 0.252], ["O", "2a", 0.2982, 0, 0.581], ["O", "2a", 0.6387, 0, 0.3513], ["O", "2a", 0.6465, 0, 0.9827], ["O", "2a", 0.8986, 0, 0.3937], ["O", "4b", 0.2925, 0.1334, -0.0013], ["O", "4b", 0.4251, 0.199, 0.9722]], "relaxed_in": "r²SCAN", "starting_structure": "a calculated one from the Open Quantum Materials Database"}, "values": {"net_doping_per_cm3": [1e+18, 1e+19, 1e+20, 1e+21], "seebeck_coefficient_microvolt_per_K": {"300 K": [-714, -516, -319, -129], "600 K": [-760, -562, -363, -160], "900 K": [-776, -578, -379, -175]}, "seebeck_coefficient_with_scattering_by_density_of_states_microvolt_per_K": {"300 K": [-649, -451, -255, -72], "600 K": [-722, -524, -326, -125], "900 K": [-751, -552, -353, -150]}, "seebeck_coefficient_by_axis_microvolt_per_K": {"best conducting": {"300 K": [-715, -517, -319, -128], "600 K": [-759, -560, -362, -158], "900 K": [-777, -578, -379, -174]}, "second": {"300 K": [-715, -517, -320, -131], "600 K": [-762, -563, -365, -162], "900 K": [-776, -578, -379, -175]}, "third": {"300 K": [-712, -513, -316, -128], "600 K": [-760, -561, -363, -160], "900 K": [-776, -578, -379, -174]}}, "conductivity_over_relaxation_time_1e18_per_ohm_m_s": {"300 K": [0.0029, 0.028, 0.28, 2.2], "600 K": [0.0015, 0.015, 0.14, 1.2], "900 K": [0.00094, 0.0094, 0.093, 0.81]}, "conductivity_over_relaxation_time_by_axis_1e18_per_ohm_m_s": {"best conducting": {"300 K": [0.0033, 0.033, 0.32, 2.6], "600 K": [0.0017, 0.017, 0.17, 1.4], "900 K": [0.0011, 0.011, 0.11, 0.93]}, "second": {"300 K": [0.0032, 0.032, 0.31, 2.5], "600 K": [0.0017, 0.017, 0.17, 1.4], "900 K": [0.0011, 0.011, 0.11, 0.93]}, "third": {"300 K": [0.002, 0.02, 0.2, 1.6], "600 K": [0.001, 0.01, 0.1, 0.86], "900 K": [0.00066, 0.0066, 0.065, 0.57]}}, "fermi_level_above_the_conduction_band_bottom_eV": {"300 K": [-0.16, -0.1, -0.04, 0.03], "600 K": [-0.38, -0.26, -0.14, -0.01], "900 K": [-0.62, -0.44, -0.26, -0.07]}, "conductivity_mass_in_electron_masses": {"300 K": [9.9, 9.9, 10, 13], "600 K": [19, 19, 20, 23], "900 K": [30, 30, 30, 35]}, "seebeck_mass_in_electron_masses": {"300 K": [5.5, 5.5, 5.5, 5.0], "600 K": [3.9, 3.9, 3.9, 3.4], "900 K": [3.0, 3.0, 2.9, 2.6]}, "highest_power_factor_over_relaxation_time_1e10_W_per_m_K2_s": {"300 K": 4.3, "600 K": 3.4, "900 K": 2.6}, "doping_at_that_power_factor_per_cm3": {"300 K": 5e+20, "600 K": 6e+20, "900 K": 7e+20}, "seebeck_coefficient_at_that_power_factor_microvolt_per_K": {"300 K": -185, "600 K": -202, "900 K": -206}, "gap_of_these_bands_eV": 4.13}, "ground_state": {"method": "r²SCAN", "program": "dft", "energy_above_hull_meV_per_atom": 51, "magnetic_order": "none"}, "notes_on_the_results": {"notes": ["The electrons are so heavy that they may hop rather than move in bands, which the calculation assumes.", "The bands are r²SCAN's, corrected by a fit to HSE06's own levels at 40 k-points. Near the edges the fit misses a point that is left out of it by about 1 meV, on average.", "The bands have a gap of 4.13 eV, against a gap of 2.68 eV in r²SCAN with spin–orbit coupling.", "Within 0.3 eV of their bottom, the conduction bands have minima at the zone-boundary point k = (1, 0, −0.5) (one valley). Here k is in the reciprocal axes of the conventional cell. Valleys with a barrier of under 15 meV between them count as one."]}, "run_times": {"this_property": ["r²SCAN+SOC single point with band energies, 3 runs (13 atoms, 45 k-points): from 14 s (bands at 10 k-points) to 20 s (bands at 55 k-points) on 16 vCPUs (AMD EPYC), summing to 51 s.", "Gaussian-process model of a hybrid's correction to the bands, 3 runs: 1 to 2 s each on 4 vCPUs (Intel Xeon), summing to 4 s.", "HSE06+SOC single point with band energies, 2 runs (13 atoms, 3×3×3 k-mesh, light settings): 97 s (bands at 12 k-points) and 2.1 min (bands at 18 k-points) on 16 vCPUs (AMD EPYC).", "BoltzTraP2, band interpolation and Boltzmann transport (13 atoms, 14 bands, 55 irreducible k-points): 5 s on 4 vCPUs (Intel Xeon).", "BoltzTraP2, band interpolation and search for valleys (13 atoms, 14 bands, 55 irreducible k-points): 2 s on 4 vCPUs (Intel Xeon).", "Together these used 74 vCPU-minutes."]}}